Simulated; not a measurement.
{"material": "amorphous Al₀.₆Si₀.₄O₀.₃₈N₀.₈₈ on 4H-SiC", "family": "amorphous insulators on GaN and silicon carbide", "design": {"channel": "4H-SiC", "host": "Al", "guest": "Si", "share": 0.4, "nitrogen": 0.7}, "what": "one cell of amorphous Al₀.₆Si₀.₄O₀.₃₈N₀.₈₈", "formula": "Al35N51O22Si23", "method": "Quenched from the melt with the learned potential PET-MAD, which also gave the vibrations, and relaxed with its cell in r²SCAN (our DFT code). The gap with vibrations is from one snapshot, so its difference from the gap at rest is noisy. A gap is at Γ. It passes over one filled level for every 20 anions, and up to as many empty ones that are spread over fewer than ten atoms. The optical permittivity is from r²SCAN in VASP.", "check_against_measurements": {"summary": "Barriers for holes were compared with 18 photoemission values from three groups, mostly of simple oxides on GaN. A change of insulator within one group's values was 0.63 eV off, against 1.03 eV for predicting no change, but among the metal oxides alone it was hardly better than predicting no change. Barriers for electrons failed the same check (1.6 eV off, no better than no change), and oxynitrides, the interface's own dipole and the other properties are unchecked.", "properties": {"barrier for holes": {"bar": "missed, with an error in a change of 0.63 eV, where 0.5 was allowed and predicting no change gives 1.03", "least_change_taken_as_resolved": "0.65 eV"}}, "failed": {"barrier for electrons": "an error in a change of 1.63 eV, against a bar of 0.50 and 1.60 for predicting no change"}}, "known_limit": "Against 12 measured cases on GaN and SiC, ten of this method's conduction edges were within about 0.8 eV, as often high as low. MgO's was about 3 eV too low, and that of an oxide of Al and Ti 1.5 eV too high. So a change in the barrier for electrons between insulators was no better than predicting none.", "caveats": ["By our own rule, a cell is partly crystallised if its cations' strongest Bragg peak is over half a perfect crystal's. Glassy ones have 0.15 to 0.4 of it, and some lie between.", "The hybrid's gaps of these glasses can miss those of real films by about 2 eV either way. Silica's is 9.9 eV against a measured 8.9 (Afanas'ev and Stesmans, 2000), and MgO's barriers on GaN are 2.3 eV for holes and 0.1 for electrons, against a measured 1.2 and 2.8 (Supardan and colleagues, 2019)."], "quench_ps": 13.8, "partly_crystallised": false, "density_g_cm3": 2.913, "optical_permittivity_zz": 3.591, "gap_ev": {"r2scan": 3.45, "hse06": 4.315, "dielectric_dependent_pbe0": 5.301, "dielectric_dependent_pbe0_with_vibrations": 5.002}, "cations": {"Al": {"anions_around": 4.171, "median_bond_angstrom": 1.889}, "Si": {"anions_around": 4.0, "median_bond_angstrom": 1.724}}, "largest_force_left_ev_angstrom": 0.041, "structure_from_learned_potential": {"lattice_angstrom": [[11.502, 0.0, 0.0], [0.0, 11.502, 0.0], [0.0, 0.0, 11.502]], "sites_fractional": [["Si", 0.8553, 0.2422, 0.6601], ["O", 0.2338, 0.1346, 0.9878], ["Al", 0.0308, 0.1577, 0.8275], ["Si", 0.9209, 0.787, 0.9591], ["N", 0.7282, 0.9967, 0.2301], ["N", 0.4675, 0.5224, 0.0033], ["Al", 0.1095, 0.316, 0.6269], ["N", 0.0727, 0.4358, 0.7341], ["N", 0.0012, 0.6864, 0.6383], ["O", 0.8194, 0.5326, 0.589], ["Si", 0.3377, 0.2384, 0.5085], ["Si", 0.9705, 0.6241, 0.3232], ["Al", 0.2956, 0.7872, 0.5555], ["N", 0.3926, 0.8734, 0.0052], ["O", 0.4772, 0.2167, 0.1669], ["O", 0.9011, 0.9132, 0.5525], ["Al", 0.5317, 0.9154, 0.0824], ["Al", 0.045, 0.823, 0.5673], ["N", 0.4378, 0.5307, 0.4807], ["N", 0.564, 0.732, 0.6219], ["Si", 0.979, 0.1929, 0.4315], ["Si", 0.1905, 0.7419, 0.3442], ["Al", 0.2285, 0.4227, 0.7945], ["N", 0.5967, 0.4064, 0.3581], ["Si", 0.2139, 0.131, 0.1355], ["Al", 0.1763, 0.6852, 0.9486], ["Al", 0.1104, 0.5986, 0.7046], ["N", 0.3628, 0.8806, 0.6666], ["O", 0.622, 0.1556, 0.789], ["N", 0.4993, 0.6333, 0.2488], ["Al", 0.8315, 0.8833, 0.2091], ["Al", 0.4423, 0.7829, 0.3014], ["N", 0.2355, 0.2775, 0.1533], ["N", 0.2576, 0.6382, 0.6196], ["Al", 0.6439, 0.657, 0.1655], ["N", 0.8325, 0.3446, 0.776], ["N", 0.0851, 0.9406, 0.6777], ["N", 0.3959, 0.0536, 0.8071], ["N", 0.5856, 0.059, 0.0266], ["Al", 0.1498, 0.0671, 0.6013], ["N", 0.3894, 0.477, 0.7314], ["O", 0.9201, 0.5614, 0.2073], ["O", 0.5317, 0.0258, 0.6102], ["N", 0.4309, 0.7768, 0.4574], ["N", 0.9014, 0.1208, 0.7329], ["Si", 0.6794, 0.7487, 0.9312], ["Al", 0.4772, 0.4257, 0.6053], ["Si", 0.9286, 0.6113, 0.5367], ["O", 0.3046, 0.0513, 0.2031], ["O", 0.9104, 0.4891, 0.9376], ["Si", 0.2885, 0.824, 0.1016], ["Al", 0.7026, 0.5047, 0.7417], ["Al", 0.7075, 0.4852, 0.4786], ["N", 0.6089, 0.8672, 0.8411], ["Al", 0.4443, 0.4243, 0.8739], ["Al", 0.3839, 0.5575, 0.1389], ["Si", 0.4835, 0.5025, 0.3337], ["N", 0.1681, 0.8197, 0.4655], ["N", 0.6062, 0.4161, 0.8401], ["Si", 0.3896, 0.0233, 0.6565], ["N", 0.1976, 0.8184, 0.8579], ["Si", 0.6223, 0.9649, 0.3289], ["N", 0.1558, 0.8773, 0.095], ["N", 0.1556, 0.1842, 0.7249], ["N", 0.0424, 0.2892, 0.9238], ["Al", 0.5361, 0.8751, 0.5497], ["Al", 0.3399, 0.8893, 0.8395], ["N", 0.8037, 0.7115, 0.9953], ["N", 0.879, 0.6916, 0.4224], ["N", 0.6601, 0.6463, 0.8221], ["Al", 0.6179, 0.4557, 0.0017], ["Al", 0.4368, 0.086, 0.2707], ["N", 0.484, 0.2688, 0.5625], ["Al", 0.2673, 0.5248, 0.4902], ["Al", 0.9169, 0.9663, 0.7022], ["N", 0.2979, 0.6754, 0.0626], ["O", 0.0648, 0.0228, 0.9024], ["O", 0.2499, 0.6165, 0.369], ["N", 0.7174, 0.2376, 0.1991], ["N", 0.9606, 0.2895, 0.5535], ["Si", 0.9294, 0.9935, 0.4324], ["Si", 0.5146, 0.6608, 0.5047], ["N", 0.9351, 0.8794, 0.0875], ["Si", 0.7428, 0.1288, 0.295], ["N", 0.3808, 0.4417, 0.2461], ["Al", 0.7216, 0.3956, 0.2453], ["Al", 0.7376, 0.7519, 0.3999], ["N", 0.3085, 0.3256, 0.891], ["Si", 0.57, 0.7448, 0.7615], ["Si", 0.3564, 0.3006, 0.2298], ["Si", 0.0511, 0.7813, 0.1305], ["O", 0.8101, 0.422, 0.375], ["Al", 0.1862, 0.2935, 0.9996], ["N", 0.6547, 0.88, 0.442], ["N", 0.8518, 0.1203, 0.3962], ["Al", 0.9561, 0.3992, 0.419], ["Al", 0.4431, 0.696, 0.9811], ["O", 0.6359, 0.2884, 0.0018], ["Al", 0.0513, 0.9896, 0.055], ["Si", 0.0843, 0.8976, 0.8185], ["Al", 0.5965, 0.1687, 0.633], ["O", 0.9262, 0.9045, 0.3272], ["N", 0.053, 0.0728, 0.4709], ["N", 0.3811, 0.2256, 0.36], ["O", 0.0172, 0.2883, 0.3374], ["Al", 0.2856, 0.1684, 0.8412], ["O", 0.0774, 0.1032, 0.1464], ["O", 0.6243, 0.4675, 0.6112], ["Al", 0.6897, 0.2834, 0.8504], ["N", 0.2453, 0.3576, 0.5388], ["O", 0.7294, 0.2284, 0.5941], ["N", 0.5008, 0.9261, 0.2471], ["O", 0.7391, 0.7559, 0.2423], ["N", 0.0282, 0.6897, 0.0125], ["Si", 0.6095, 0.1876, 0.0998], ["N", 0.3064, 0.1016, 0.5625], ["N", 0.939, 0.8557, 0.8306], ["N", 0.2152, 0.5804, 0.8369], ["Al", 0.5583, 0.033, 0.8694], ["O", 0.6428, 0.6297, 0.4379], ["N", 0.0705, 0.7186, 0.2611], ["Al", 0.8698, 0.5716, 0.0605], ["O", 0.2966, 0.8031, 0.2517], ["Si", 0.3309, 0.6116, 0.7467], ["N", 0.0249, 0.5363, 0.4397], ["N", 0.5965, 0.1132, 0.3645], ["Al", 0.5406, 0.2591, 0.4045], ["Si", 0.9633, 0.3926, 0.8508], ["N", 0.5832, 0.7524, 0.0477], ["N", 0.7112, 0.5094, 0.1213], ["O", 0.4245, 0.7071, 0.8176]]}, "structure_after_r2scan": {"lattice_angstrom": [[11.553, 0.04, 0.132], [0.04, 11.504, -0.039], [0.132, -0.039, 11.398]], "sites_fractional": [["Si", 0.8566, 0.2415, 0.6612], ["O", 0.2305, 0.1363, 0.9881], ["Al", 0.0297, 0.1587, 0.8303], ["Si", 0.9222, 0.7882, 0.961], ["N", 0.7287, 0.9959, 0.2301], ["N", 0.4684, 0.5241, 0.0023], ["Al", 0.1093, 0.3157, 0.6269], ["N", 0.0734, 0.436, 0.7355], ["N", 0.0004, 0.6854, 0.6395], ["O", 0.8163, 0.5329, 0.5932], ["Si", 0.338, 0.2389, 0.5098], ["Si", 0.9691, 0.6232, 0.3235], ["Al", 0.2946, 0.7876, 0.5554], ["N", 0.3928, 0.8733, 0.0058], ["O", 0.4799, 0.2159, 0.1666], ["O", 0.9029, 0.9136, 0.556], ["Al", 0.5311, 0.9155, 0.0814], ["Al", 0.0451, 0.822, 0.5698], ["N", 0.4378, 0.5292, 0.48], ["N", 0.5621, 0.7284, 0.6204], ["Si", 0.9799, 0.1913, 0.4292], ["Si", 0.1898, 0.74, 0.3446], ["Al", 0.2281, 0.4241, 0.7956], ["N", 0.597, 0.4055, 0.3543], ["Si", 0.2143, 0.1328, 0.1373], ["Al", 0.1775, 0.6877, 0.949], ["Al", 0.1094, 0.5989, 0.7057], ["N", 0.3665, 0.8818, 0.6644], ["O", 0.6208, 0.1549, 0.7869], ["N", 0.498, 0.6333, 0.2476], ["Al", 0.831, 0.8815, 0.2113], ["Al", 0.442, 0.7836, 0.3009], ["N", 0.2369, 0.2789, 0.1546], ["N", 0.2578, 0.6392, 0.6196], ["Al", 0.644, 0.6576, 0.1649], ["N", 0.8333, 0.3457, 0.7761], ["N", 0.0863, 0.9412, 0.6783], ["N", 0.3948, 0.0553, 0.8078], ["N", 0.5876, 0.0572, 0.0247], ["Al", 0.1499, 0.0668, 0.5995], ["N", 0.3884, 0.4769, 0.7315], ["O", 0.9186, 0.5633, 0.2063], ["O", 0.531, 0.0274, 0.6085], ["N", 0.4302, 0.7748, 0.4573], ["N", 0.9019, 0.1218, 0.7368], ["Si", 0.6802, 0.7482, 0.9297], ["Al", 0.4783, 0.4256, 0.6054], ["Si", 0.9264, 0.6113, 0.539], ["O", 0.3063, 0.0535, 0.2017], ["O", 0.911, 0.4932, 0.9357], ["Si", 0.2876, 0.8249, 0.1032], ["Al", 0.7062, 0.5023, 0.7365], ["Al", 0.7075, 0.4852, 0.4764], ["N", 0.6086, 0.8653, 0.8387], ["Al", 0.4436, 0.4247, 0.874], ["Al", 0.3829, 0.5585, 0.1391], ["Si", 0.4848, 0.5019, 0.3312], ["N", 0.1682, 0.82, 0.4666], ["N", 0.6055, 0.4152, 0.8368], ["Si", 0.3897, 0.0254, 0.6563], ["N", 0.1996, 0.8213, 0.8583], ["Si", 0.6214, 0.9658, 0.3304], ["N", 0.1556, 0.8786, 0.0993], ["N", 0.1541, 0.1842, 0.7243], ["N", 0.0393, 0.2905, 0.9269], ["Al", 0.5301, 0.8729, 0.5528], ["Al", 0.3415, 0.8909, 0.8403], ["N", 0.8038, 0.7143, 0.9943], ["N", 0.8754, 0.6903, 0.4251], ["N", 0.664, 0.645, 0.8199], ["Al", 0.618, 0.4563, 0.999], ["Al", 0.4361, 0.0864, 0.2703], ["N", 0.4828, 0.2687, 0.5626], ["Al", 0.2689, 0.5239, 0.4901], ["Al", 0.9192, 0.9673, 0.7061], ["N", 0.2971, 0.6761, 0.0626], ["O", 0.0638, 0.0241, 0.9058], ["O", 0.2486, 0.6143, 0.3685], ["N", 0.7207, 0.2349, 0.1961], ["N", 0.9615, 0.2887, 0.5532], ["Si", 0.9298, 0.9927, 0.4337], ["Si", 0.5134, 0.6591, 0.5026], ["N", 0.9364, 0.8802, 0.0894], ["Si", 0.7442, 0.1278, 0.2951], ["N", 0.3834, 0.4412, 0.2446], ["Al", 0.7234, 0.3935, 0.2416], ["Al", 0.7356, 0.7517, 0.4014], ["N", 0.3054, 0.3269, 0.892], ["Si", 0.5723, 0.7412, 0.7602], ["Si", 0.3576, 0.3006, 0.2289], ["Si", 0.0512, 0.782, 0.1322], ["O", 0.81, 0.4186, 0.3736], ["Al", 0.1821, 0.2944, 0.0026], ["N", 0.6509, 0.8799, 0.4435], ["N", 0.854, 0.1192, 0.3944], ["Al", 0.9551, 0.3976, 0.4181], ["Al", 0.4436, 0.6972, 0.9809], ["O", 0.6381, 0.2883, 0.0007], ["Al", 0.0517, 0.9914, 0.0603], ["Si", 0.0859, 0.8996, 0.8204], ["Al", 0.5975, 0.1688, 0.6298], ["O", 0.9239, 0.9015, 0.3291], ["N", 0.0527, 0.0717, 0.4704], ["N", 0.3818, 0.2262, 0.3598], ["O", 0.018, 0.2868, 0.3347], ["Al", 0.2826, 0.1703, 0.8403], ["O", 0.0788, 0.1043, 0.1531], ["O", 0.6237, 0.4652, 0.6083], ["Al", 0.6893, 0.2826, 0.8474], ["N", 0.2447, 0.3581, 0.5383], ["O", 0.7322, 0.2269, 0.5963], ["N", 0.5004, 0.9282, 0.2492], ["O", 0.7389, 0.7547, 0.2424], ["N", 0.0291, 0.6913, 0.0127], ["Si", 0.6129, 0.186, 0.0978], ["N", 0.3068, 0.101, 0.5612], ["N", 0.9415, 0.8571, 0.8322], ["N", 0.2134, 0.5813, 0.8368], ["Al", 0.5588, 0.0324, 0.867], ["O", 0.6423, 0.6272, 0.4343], ["N", 0.0712, 0.7163, 0.2621], ["Al", 0.8676, 0.5739, 0.06], ["O", 0.297, 0.8033, 0.2531], ["Si", 0.3304, 0.612, 0.7463], ["N", 0.0214, 0.5348, 0.4388], ["N", 0.5983, 0.1148, 0.3657], ["Al", 0.5397, 0.26, 0.4019], ["Si", 0.9633, 0.3936, 0.8507], ["N", 0.5827, 0.7528, 0.048], ["N", 0.7109, 0.5099, 0.1192], ["O", 0.425, 0.7055, 0.8167]]}, "run_times": ["r²SCAN and HSE06 on the channel's crystal in our DFT code (8 atoms): 8 s on 16 vCPUs (Intel Xeon).", "melt, quench and vibrations of the glass with PET-MAD, 6 runs (131 atoms): 1,250 to 4,583 s each on 4 vCPUs (AMD EPYC, Intel Xeon).", "r²SCAN relaxation of the glass in our DFT code, 6 runs (131 atoms): 103 to 404 s each on 16 vCPUs (AMD EPYC, Intel Xeon).", "levels of the glass in our DFT code, once with HSE06 and twice with dielectric-dependent PBE0, 6 runs (131 atoms): 139 to 274 s each on 16 vCPUs (AMD EPYC).", "melt and quench of the insulator on the channel with PET-MAD, 10 runs (301 atoms): 587 to 1,867 s each on 16 vCPUs (AMD EPYC, Intel Xeon).", "r²SCAN relaxation of the stack in our DFT code, 10 runs (397 atoms): 137 to 647 s each on 16 vCPUs (Intel Xeon)."]}